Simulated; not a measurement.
{"formula": "KB3H8", "space_group": "Cmcm", "property": "refractive index and optical absorption", "method": {"name": "r²SCAN by independent particles, moved to HSE06's gap, without excitons, local fields, phonons or spin–orbit coupling", "program": "dft", "known_error": "In our tests on 54 crystals with direct gaps over 1.2 eV, it missed the refractive index measured below the gap by 3% on average, while Abbe numbers were about a quarter too high, and absorption near the edge was often only half the measured."}, "notes": ["The onsets share the error of HSE06's gap. In our tests on 19 crystals other than halides to which it gave over 6 eV, HSE06 missed the measured gap, mostly an edge of absorption, by 0.65 eV on average, and was usually too narrow.", "Coordinates of k are in the reciprocal axes of the conventional cell.", "The remaining notes are on the crystal's structure and ground state.", "The gap in r²SCAN is typically 20 to 30% too narrow, by our tests."], "caution": "The crystal's structure or ground state is in some doubt; see the notes after the results.", "values": {"refractive_index_at_long_wavelengths": 1.61, "electronic_permittivity": 2.6, "refractive_index_at_589_nm": 1.63, "refractive_index_at_589_nm_by_polarisation": {"along a": 1.58, "along b": 1.64, "along c": 1.67}, "birefringence_at_long_wavelengths": 0.088, "birefringence_at_589_nm": 0.095, "abbe_number": 48, "onset_of_direct_absorption_at_1_per_μm_eV": 7.41, "onset_above_band_gap_eV": 0.41, "onset_of_direct_absorption_at_10_per_μm_eV": 7.58, "direct_absorption_at_589_nm_per_μm": 0, "efficiency_of_an_ideal_solar_cell_0.5_μm_thick_by_direct_absorption_percent": 0.0}, "structure": {"cell": {"a": 7.243, "b": 7.974, "c": 8.046}, "sites": [["K", "4c", 0, 0.1657, 0.25], ["B", "4c", 0, 0.5912, 0.25], ["B", "8f", 0, 0.2172, 0.6383], ["H", "8f", 0, 0.3612, 0.5738], ["H", "8g", 0.1397, 0.5097, 0.25], ["H", "16h", 0.1408, 0.1552, 0.5872]], "relaxed_in": "r²SCAN", "starting_structure": "a measured one from the Crystallography Open Database"}, "ground_state": {"method": "r²SCAN", "program": "dft", "energy_above_hull_meV_per_atom": 56, "magnetic_order": "none"}, "notes_on_the_results": {"notes": ["Every transition is moved up by 0.87 eV, which makes the least direct gap 7.14 eV, as in HSE06. The band gap in HSE06 is 7.00 eV, and without phonons nothing is absorbed between the two.", "The transition across r²SCAN's least direct gap, at the zone-boundary point k = (0, 1, 0), is forbidden or nearly so: its Kane energy 2|p|²/m is under 0.01 eV. The first transition at that point whose mean Kane energy is 1 eV or more lies 0.62 eV higher.", "Some polarisation reaches 1 per μm at 7.32 eV, and at 7.44 eV all of them do, a spread of 0.13 eV. By axis, it is first reached at 7.32 eV along a, 7.44 eV along b and 7.39 eV along c.", "Up to 14 eV, the mean ε₂, smoothed by 0.1 eV, has peaks of 5.0 at 9.4 eV and 5.1 at 10.6 eV.", "The remaining notes are on the crystal's structure and ground state.", "Its volume ends 6% smaller than in the measured structure from which it began, which is beyond the usual error."]}, "run_times": {"this_property": ["HSE06 single point with band energies (24 atoms, 32 k-points, bands at 3 k-points): 9 s on 16 vCPUs (AMD EPYC).", "r²SCAN single point with independent-particle optics (24 atoms, 72 k-points, 36-point k-mesh for the optics, 87 bands, k·p interpolation between the k-points): 43 s on 4 vCPUs (AMD EPYC).", "r²SCAN single point with independent-particle optics (24 atoms, 72 k-points, 1 k-point for the optics, 42 empty bands): 10 s on 4 vCPUs (AMD EPYC).", "Together these used 5.9 vCPU-minutes."]}}